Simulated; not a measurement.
{"formula": "CaY2ScS4", "space_group": "P2/m", "property": "relaxed structure and formation energy", "method": {"name": "r²SCAN", "program": "dft", "known_error": "On compounds other than oxides and halides in our tests, it missed measured formation enthalpies by 0.06 eV per atom and volumes by 1.6% on average. Its competing phases and elements may have used any of our builds. Put on one zero, their energies agreed within 0.13 meV per atom in nine of ten, but about one magnetic run in fifty ended in another state."}, "notes": ["A learned potential took the relaxation's first steps, and DFT finished it. No distortion of lower symmetry was looked for, except any that an order of spins or orbitals brings, so the crystal may be unstable against one.", "The hull is built from a list of measured and predicted phases of these elements, in the same method. Most of those were relaxed by a learned potential and then loosely by DFT, which in a few left the potential's cell as it was.", "In our tests the cohesive energies of 22 transition metals missed by 0.4 eV per atom on average, and a compound carries its elements' errors in proportion.", "The states at the Fermi level are averaged over about 0.1 eV.", "A label such as Y1 counts that element's sites, in the structure's order.", "Our list of phases has no other structure of this formula, so none was compared."], "structure": {"cell": {"a": 6.706, "b": 3.868, "c": 6.717, "beta": 109.3}, "sites": [["Ca", "1a", 0, 0, 0], ["Y", "1e", 0.5, 0.5, 0], ["Y", "1g", 0.5, 0, 0.5], ["Sc", "1f", 0, 0.5, 0.5], ["S", "2m", 0.2404, 0, 0.7399], ["S", "2n", 0.2463, 0.5, 0.2564]], "relaxed_in": "r²SCAN", "before_relaxation": {"source": "a calculated one from the Alexandria database", "space_group": "P2/m", "cell": {"a": 6.729, "b": 3.872, "c": 6.733, "beta": 109.18}, "sites": [["Ca", "1a", 0, 0, 0], ["Y", "1e", 0.5, 0.5, 0], ["Y", "1g", 0.5, 0, 0.5], ["Sc", "1f", 0, 0.5, 0.5], ["S", "2m", 0.2396, 0, 0.7396], ["S", "2n", 0.246, 0.5, 0.2564]]}}, "values": {"formation_energy_eV_per_atom": -2.239, "energy_above_hull_meV_per_atom": 41, "cohesive_energy_eV_per_atom": 5.51, "band_gap_eV": 0.0, "states_at_fermi_level_per_eV_per_atom": 0.41, "unenhanced_sommerfeld_coefficient_mJ_per_K2_per_mol_of_atoms": 0.97, "density_g_per_cm3": 3.95, "volume_Å3_per_atom": 20.56, "magnetic_order": "none", "dimensions_of_bonding": 3, "is_polar": false, "nearest_neighbours_Å": {"Sc–S": 2.68, "Y–S": 2.73, "Ca–S": 2.74}, "neighbours": {"Ca": "6 S (2 at 2.74 and 4 at 2.75 Å) [CaS₆ octahedron]", "Y1": "6 S (2 at 2.79 and 4 at 2.80 Å) [YS₆ octahedron]", "Y2": "6 S (4 at 2.73 and 2 at 2.74 Å) [YS₆ octahedron]", "Sc": "6 S (2 at 2.68 and 4 at 2.69 Å) [ScS₆ octahedron]", "S1": "2 Sc at 2.69 Å, 3 Y (1 at 2.74 and 2 at 2.80 Å) and 1 Ca at 2.74 Å", "S2": "1 Sc at 2.68 Å, 3 Y (2 at 2.73 and 1 at 2.79 Å) and 2 Ca at 2.75 Å"}, "shortest_distances_of_other_pairs_Å": {"Ca–Ca": 3.87, "Y–Y": 3.87, "Sc–Sc": 3.87, "Ca–Y": 3.87, "Y–Sc": 3.87, "Ca–Sc": 3.88}, "lowest_mixture_of_other_formulas": [{"formula": "CaY2S3", "space_group": "P-3m1", "share_of_atoms": 0.75, "formation_energy_eV_per_atom": -2.333, "structure_is_by_analogy": true}, {"formula": "ScS", "space_group": "P6_3/mmc", "share_of_atoms": 0.25, "formation_energy_eV_per_atom": -2.123, "structure_is_by_analogy": true}], "energy_above_that_mixture_meV_per_atom": 41}, "notes_on_the_results": {"notes": ["Through its 6 S, Ca shares edges with 2 Ca, 6 Y and 4 Sc, and corners with 6 Y. Through its 6 S, Y1 shares edges with 4 Ca, 6 Y and 2 Sc, and corners with 6 Sc. Through its 6 S, Y2 shares edges with 2 Ca, 6 Y and 4 Sc, and corners with 6 Ca. Through its 6 S, Sc shares edges with 4 Ca, 6 Y and 2 Sc, and corners with 6 Y.", "The formation energy is relative to fcc Ca, hcp Y (ferromagnetic in r²SCAN, unlike the real metal; the moments lower that metal by about 40 meV per Y atom), hcp Sc (ferromagnetic in r²SCAN, unlike the real metal; the moments lower that metal by about 40 meV per Sc atom) and orthorhombic S₈.", "No lower state came from starting with parallel or opposed spins. The first, coarse run had moments, which died in the relaxation."]}, "run_times": {"relaxation_and_ground_state": ["The learned potential PET-MAD, first guess at the structure, which DFT may not use (8 atoms): 16 s on 4 vCPUs (AMD EPYC).", "r²SCAN single point, 6 runs (8 atoms): from 9 s (224 k-points, light settings) to 13 s (240 k-points, light settings) on 4 vCPUs (AMD EPYC), summing to 68 s.", "r²SCAN single point, 8 runs: from 7 s (8 atoms, 224 k-points, spin-polarised, light settings) to 14 s (16 atoms, 120 k-points, spin-polarised, light settings) on 16 vCPUs (AMD EPYC), summing to 86 s.", "r²SCAN relaxation, 3 runs (8 atoms, 4 steps): from 13 s (240 k-points, spin-polarised) to 17 s (560 k-points) on 16 vCPUs (AMD EPYC), summing to 45 s.", "r²SCAN single point with band energies (8 atoms, 250 k-points, bands at 384 k-points): 10 s on 16 vCPUs (AMD EPYC).", "Together these used 43 vCPU-minutes."]}}